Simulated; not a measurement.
{"formula": "NbCrP", "space_group": "Pnma", "property": "vacancy", "of": {"defect": "P vacancy", "charge": 0}, "method": {"name": "r²SCAN supercell, relaxed in a fixed cell", "program": "dft", "known_error": "In 25 pure metals the vacancy's energy was 0.3 eV from the measured one on average and up to 1.1 eV off; no alloy or metallic compound was checked, and of magnetic compounds only two oxides, whose O vacancies were 0.3 and 0.9 eV too high."}, "notes": ["It is in a ferromagnetic supercell of 48 atoms that repeats every 9.4 Å.", "In the compound the chemical potential of P is at most its element's, and wherever it is lower, the vacancy costs less by as much.", "The remaining notes are on the crystal's structure and ground state.", "r²SCAN can give a metal moments that are too large, or that the real one lacks, and can choose the wrong order."], "structure": {"cell": {"a": 6.272, "b": 3.529, "c": 7.395}, "sites": [["Nb", "4c", 0.0303, 0.25, 0.1733], ["Cr", "4c", 0.1429, 0.25, 0.5619], ["P", "4c", 0.2693, 0.25, 0.8702]], "relaxed_in": "r²SCAN", "starting_structure": "a calculated one from the Materials Project"}, "values": {"formation_energy_with_its_atom_put_in_its_element_eV": 4.32, "the_same_with_no_atom_moved_eV": 5.0, "element_as": "black P (space group Cmce; measured enthalpies usually start from red P or else from white P, which lies higher)", "change_of_net_moment_muB": -4.5}, "ground_state": {"method": "r²SCAN", "program": "dft", "energy_above_hull_meV_per_atom": 0, "magnetic_order": "ferromagnetic"}, "notes_on_the_results": {"notes": ["Relaxing moves the nearest atoms: 4 Cr by 0.03 to 0.28 Å inwards; 5 Nb by 0.05 Å outwards on average. The only distance that shortens by 0.4 Å or more, to under 3.6 Å, is Cr–Cr, from 3.53 to 2.99 Å.", "A learned potential (PET-OMat) gave DFT its first guess, and found no other low minimum by pushing the atoms around this vacancy."]}, "run_times": {"this_property": ["The learned potential PET-OMat, relaxations of a supercell with a vacancy (47 atoms, 1 defect position): 31 s on 16 vCPUs (AMD EPYC).", "r²SCAN relaxation in a fixed cell, 2 runs (3×3×3 k-mesh, spin-polarised): 67 s (48 atoms, 4 steps) and 1.8 min (47 atoms, 6 steps) on 16 vCPUs (AMD EPYC).", "r²SCAN single point, 3 runs (spin-polarised): from 22 s (12 atoms, 864 k-points) to 3.7 min (47 atoms, 6×6×6 k-mesh) on 16 vCPUs (AMD EPYC), summing to 4.8 min.", "r²SCAN single point (12 atoms, 108 k-points, spin-polarised): 14 s on 4 vCPUs (AMD EPYC).", "Together these used 2.2 vCPU-hours.", "Its runs, timed or not, include those on the perfect crystal, but not any shared ones behind its element's energy."]}}